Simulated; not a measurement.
{"formula": "SrSnSe3", "space_group": "Pnma", "property": "lattice thermal conductivity", "of": {"temperature_K": 600}, "method": {"name": "the phonons' Boltzmann equation with three-phonon, four-phonon and isotope scattering, and wave-like tunnelling between branches, on forces from r²SCAN+rVV10", "program": "The DFT code, phono3py 4.13 and FourPhonon 1.3, with our own scripts for the force constants", "known_error": "In our test of r²SCAN near 300 K on 7 crystals with such strongly damped phonons, it was typically a factor of 1.4 from the measured value, and mostly too low."}, "notes": ["The crystal is taken as perfectly ordered, and any mixing of its elements on one kind of site, as in a solid solution, would usually lower the conductivity, and greatly if their masses differ widely.", "The conductivity is a mean over directions, for the perfect lattice as it is at 0 K, whether or not that survives to this temperature.", "The force constants were fitted to the forces in 70 randomly displaced supercells, with Born charges found by perturbation theory with r²SCAN.", "The strongest bonds set the cubic forces' share, which says little of a loosely held atom.", "The carriers' medians are weighted by the heat that each mode carries, and that of the free path needn't be the product of the other two. These medians follow whichever modes still carry the heat, so more scattering can raise them.", "The carriers' speed along a direction is only its part that way, and the figures that name no direction are of the mean.", "Branches are counted from the lowest at each wavevector.", "The phonons' mesh has 315 wavevectors, and a listed mode's share of the heat is that of all its equivalent wavevectors together. The modes nearest Γ also stand for the longer waves that the mesh misses, so their shares, and those of the lowest frequencies, depend on the mesh.", "Tunnelling between branches is in the conductivity, and is left out of the shares of the heat and of the medians.", "An element's sites are numbered in the order in which the structure lists them.", "Wavevectors q are in the reciprocal axes of the conventional cell.", "The values leave out spin–orbit coupling."], "caution": "Some of these results are doubtful; see the notes after them.", "structure": {"cell": {"a": 8.562, "b": 4.06, "c": 14.845}, "sites": [["Sr", "4c", 0.0824, 0.25, 0.1768], ["Sn", "4c", 0.3275, 0.25, 0.9397], ["Se", "4c", 0.1958, 0.25, 0.7816], ["Se", "4c", 0.3545, 0.25, 0.503], ["Se", "4c", 0.4697, 0.25, 0.1075]], "relaxed_in": "r²SCAN+rVV10", "starting_structure": "a guess, made by putting other elements into another crystal's structure, and relaxing or resizing it with learned potentials"}, "values": {"conductivity_W_per_m_K": 0.94, "conductivity_by_axis_W_per_m_K": {"a": 0.75, "b": 1.4, "c": 0.65}, "isotopically_pure_conductivity_W_per_m_K": 0.95, "conductivity_in_100_nm_grains_W_per_m_K": 0.86, "conductivity_by_axis_within_one_100_nm_grain_W_per_m_K": {"a": 0.69, "b": 1.3, "c": 0.57}, "frequency_below_which_heat_is_carried_in_100_nm_grains_cm-1": {"50%": 49, "90%": 125}, "percent_of_heat_by_the_lowest_three_branches_in_100_nm_grains": 45, "lattice_thermal_diffusivity_mm2_per_s": 0.59, "isochoric_heat_capacity_MJ_per_m3_K": 1.59, "heat_carriers": {"median_free_path_nm": 5.6, "median_speed_km_per_s": 1.9, "median_lifetime_ps": 2.8, "percent_of_heat_capacity_that_carries_half_the_heat": 1.6}, "heat_carriers_along_the_best_direction": {"median_speed_km_per_s": 1.4, "median_lifetime_ps": 2.3, "percent_of_heat_capacity_that_carries_half_the_heat": 2.0}, "heat_carriers_along_the_worst_direction": {"median_speed_km_per_s": 1.6, "median_lifetime_ps": 5.2, "percent_of_heat_capacity_that_carries_half_the_heat": 0.26}, "frequency_below_which_heat_is_carried_cm-1": {"50%": 43, "90%": 120}, "percent_of_heat_by_frequency_cm-1": {"0 to 20": 13, "20 to 40": 32, "40 to 60": 21, "60 to 80": 12, "80 to 100": 7, "100 to 120": 5, "120 to 140": 4, "140 to 160": 3, "over 160": 4}, "percent_of_heat_by_branch": {"1": 19, "2": 16, "3": 14, "4": 6, "5": 10, "6": 2, "7 to 60": 33}, "modes_that_carry_the_most_heat": [{"branch": 3, "at": "q = (0, 1/15, 0)", "equivalent_wavevectors": 2, "frequency_cm-1": 23, "speed_km_per_s": 4.1, "lifetime_ps": 17, "percent_of_heat": 3.3}, {"branch": 5, "at": "q = (0, 1/15, 1/3)", "equivalent_wavevectors": 4, "frequency_cm-1": 36, "speed_km_per_s": 3.7, "lifetime_ps": 6.8, "percent_of_heat": 2.4}, {"branch": 5, "at": "q = (1/7, 1/15, 1/3)", "equivalent_wavevectors": 8, "frequency_cm-1": 42, "speed_km_per_s": 3.6, "lifetime_ps": 4.0, "percent_of_heat": 2.3}, {"branch": 1, "at": "q = (0, 1/15, 0)", "equivalent_wavevectors": 2, "frequency_cm-1": 13, "speed_km_per_s": 2.3, "lifetime_ps": 35, "percent_of_heat": 2.1}, {"branch": 5, "at": "q = (1/7, 0, 1/3)", "equivalent_wavevectors": 4, "frequency_cm-1": 35, "speed_km_per_s": 3.5, "lifetime_ps": 5.6, "percent_of_heat": 1.9}, {"branch": 2, "at": "q = (0, 0, 1/3)", "equivalent_wavevectors": 2, "frequency_cm-1": 17, "speed_km_per_s": 2.2, "lifetime_ps": 21, "percent_of_heat": 1.8}, {"branch": 3, "at": "q = (1/7, 0, 0)", "equivalent_wavevectors": 2, "frequency_cm-1": 19, "speed_km_per_s": 3.4, "lifetime_ps": 13, "percent_of_heat": 1.8}, {"branch": 3, "at": "q = (0, 0, 1/3)", "equivalent_wavevectors": 2, "frequency_cm-1": 28, "speed_km_per_s": 3.6, "lifetime_ps": 7.4, "percent_of_heat": 1.7}], "heat_capacity_weighted_anharmonic_linewidth_percent_of_frequency": 4.7, "cubic_forces_at_classical_thermal_displacements_percent_of_harmonic": 28, "four_phonon_percent_of_heat_carrying_phonons_scattering": 12, "tunnelling_percent_of_conductivity": 27}, "ground_state": {"method": "r²SCAN+rVV10", "program": "dft", "energy_above_hull_meV_per_atom": 2, "magnetic_order": "none"}, "notes_on_the_results": {"notes": ["The conductivity would be 11% higher without four-phonon scattering, and 1% lower in the relaxation-time approximation.", "Our own correction for the longest sound waves, which phono3py's mesh samples poorly, gives 9% of the conductivity.", "The grains' walls are taken to scatter every phonon. The conductivity in grains includes 0.25 W/(m K) of tunnelling, which was calculated again with the walls' scattering added to the modes' widths. The values by axis within one grain include tunnelling.", "Tunnelling isn't calculated again for the mean values without four-phonon scattering and with one isotope of each element, but is held at 0.25 W/(m K).", "By the fitted force constants, the lowest optical mode at Γ is 41 cm⁻¹, moving the atoms mostly along a, with 56% of its kinetic energy on Se (26% on Se2 and 24% on Se3) and 38% on Sn; and the lowest mode of the waves that double the cell, at q = (0, 0, 1/2), is 24 cm⁻¹, moving the atoms mostly along a, with 53% of its kinetic energy on Se (18% on Se2 and 18% on Se3), 27% on Sn and 20% on Sr. Under 40 cm⁻¹ the fit can be off by tens of cm⁻¹, and can hide a weak instability. A mode can be low because its atoms are heavy, so these shares needn't show which atom is held most loosely.", "At 600 K its phonons are strongly damped. Heat then also shifts their frequencies, which is left out, and can change the value by a third or more.", "A separate calculation of its harmonic spectrum, by frozen waves, found no imaginary mode at its own wavevectors.", "The remaining notes are on the crystal's structure and ground state.", "In r²SCAN+rVV10, a gap as narrow as this crystal's is often half the real one, or less."]}, "run_times": {"this_property": ["Drawing of randomly displaced supercells: 2 s on 4 vCPUs (Intel Xeon).", "r²SCAN+rVV10 single point, 74 runs: from 29 s (60 atoms, 12 k-points) to 2.2 min (100 atoms, 12 k-points) on 16 vCPUs, summing to 99 min.", "r²SCAN DFPT permittivity and Born charges with their ground state (20 atoms, 84 k-points, 480-point k-mesh for the density and further k-points of its own for the field's response): 3.6 min on 16 vCPUs (AMD EPYC).", "phono3py and FourPhonon, phonon Boltzmann transport with three-phonon scattering and randomly sampled four-phonon processes, after a fit of force constants to given forces (20 atoms, 315 three-phonon q-points): 3.6 min on 16 vCPUs (AMD EPYC).", "Together these used 28 vCPU-hours."]}}